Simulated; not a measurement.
{"formula": "Nb3MoSeS7", "space_group": "R3m", "property": "electric field gradients and quadrupole couplings", "method": {"name": "r²SCAN+rVV10", "program": "dft", "known_error": "In our tests on 74 crystals, none a known magnet or with a U, 83 quadrupole couplings lay typically 10% from the measured ones, but small ones can be far off, and in four salts with nearly degenerate d orbitals Fe's Mössbauer splittings were mostly 1.6 to 3 times too large."}, "notes": ["The gradients are for atoms at rest. Vzz is the tensor's principal value of largest size. A coupling is the size of eQVzz/h, for the isotope's tabulated quadrupole moment Q (Stone, IAEA, INDC(NDS)-0833, 2021). A site's number counts its element's sites in the structure's order.", "The gradients are those of the magnetic state, whose order, uneven filling of the orbitals or slight distortion can give a site a gradient or an asymmetry that the structure's symmetry forbids. Where it makes a site's atoms differ, the largest is given. An NQR line leaves out the hyperfine field of that order, which would split it.", "The remaining notes are on the crystal's structure and ground state.", "r²SCAN+rVV10 can give a metal moments that are too large, or that the real one lacks, and can choose the wrong order."], "caution": "The crystal's structure or ground state is in some doubt; see the notes after the results.", "structure": {"cell": {"a": 3.319, "c": 73.738}, "sites": [["Nb", "3a", 0, 0, 0], ["Nb", "3a", 0, 0, 0.2501], ["Nb", "3a", 0, 0, 0.5003], ["Mo", "3a", 0, 0, 0.7484], ["Se", "3a", 0, 0, 0.1044], ["S", "3a", 0, 0, 0.0616], ["S", "3a", 0, 0, 0.3121], ["S", "3a", 0, 0, 0.3546], ["S", "3a", 0, 0, 0.5622], ["S", "3a", 0, 0, 0.6047], ["S", "3a", 0, 0, 0.8124], ["S", "3a", 0, 0, 0.8548]], "relaxed_in": "r²SCAN+rVV10", "starting_structure": "a calculated one, made by putting other elements into a structure from the Materials Project or the Crystallography Open Database and relaxing it with the learned potential PET-OMat"}, "values": {"sites": {"Nb1": {"Vzz_1e21_V_per_m2": -7.8, "asymmetry": 0.0, "Vzz_axis": "along c", "isotope": "93Nb", "quadrupole_coupling_size_MHz": 60.4, "highest_NQR_line_MHz": 10.1}, "Nb2": {"Vzz_1e21_V_per_m2": -7.86, "asymmetry": 0.0, "Vzz_axis": "along c", "isotope": "93Nb", "quadrupole_coupling_size_MHz": 60.8, "highest_NQR_line_MHz": 10.1}, "Nb3": {"Vzz_1e21_V_per_m2": -7.48, "asymmetry": 0.0, "Vzz_axis": "along c", "isotope": "93Nb", "quadrupole_coupling_size_MHz": 57.9, "highest_NQR_line_MHz": 9.64}, "Mo": {"Vzz_1e21_V_per_m2": -7.66, "asymmetry": 0.0, "isotope": "95Mo", "quadrupole_coupling_size_MHz": 4.08, "highest_NQR_line_MHz": 1.22}, "Se": {"Vzz_1e21_V_per_m2": -11.1, "asymmetry": 0.0}, "S1": {"Vzz_1e21_V_per_m2": -5.27, "asymmetry": 0.0, "isotope": "33S", "quadrupole_coupling_size_MHz": 8.84, "highest_NQR_line_MHz": 4.42}, "S2": {"Vzz_1e21_V_per_m2": -3.17, "asymmetry": 0.0, "isotope": "33S", "quadrupole_coupling_size_MHz": 5.32, "highest_NQR_line_MHz": 2.66}, "S3": {"Vzz_1e21_V_per_m2": -2.94, "asymmetry": 0.0, "isotope": "33S", "quadrupole_coupling_size_MHz": 4.93, "highest_NQR_line_MHz": 2.47}, "S4": {"Vzz_1e21_V_per_m2": -3.22, "asymmetry": 0.0, "isotope": "33S", "quadrupole_coupling_size_MHz": 5.4, "highest_NQR_line_MHz": 2.7}, "S5": {"Vzz_1e21_V_per_m2": -3.08, "asymmetry": 0.0, "isotope": "33S", "quadrupole_coupling_size_MHz": 5.16, "highest_NQR_line_MHz": 2.58}, "S6": {"Vzz_1e21_V_per_m2": -3.01, "asymmetry": 0.0, "isotope": "33S", "quadrupole_coupling_size_MHz": 5.05, "highest_NQR_line_MHz": 2.53}, "S7": {"Vzz_1e21_V_per_m2": -3.02, "asymmetry": 0.0, "isotope": "33S", "quadrupole_coupling_size_MHz": 5.07, "highest_NQR_line_MHz": 2.53}}}, "ground_state": {"method": "r²SCAN+rVV10", "program": "dft", "energy_above_hull_meV_per_atom": 15, "magnetic_order": "ferromagnetic", "kind_of_order_is_decided_in_this_method": false}, "notes_on_the_results": {"notes": ["By Löwdin's projections, Nb1's d orbitals hold 4.00 electrons, and dxy + dx²−y² − (dxz + dyz)/2 − dz² is +0.02, with z along the axis of Vzz; Nb2's d orbitals hold 4.00 electrons, and dxy + dx²−y² − (dxz + dyz)/2 − dz² is +0.02, with z along the axis of Vzz; Nb3's d orbitals hold 4.01 electrons, and dxy + dx²−y² − (dxz + dyz)/2 − dz² is +0.03, with z along the axis of Vzz. These counts move charge from anions to cations, so they compare only between sites with like neighbours, and to about 0.03 electron. A positive imbalance makes Vzz more positive, but uneven p orbitals, which aren't counted, often outweigh it.", "At Mo, Se, S1, S2, S3, S4, S5, S6 and S7, a coarser mesh of k-points may change the gradient by up to a quarter, or by 0.04 × 10²¹ V/m² where it is small.", "The remaining notes are on the crystal's structure and ground state.", "The crystal's relaxation moved far from the starting structure.", "The magnetic order is undecided, since the lowest states are too close to rank with confidence."]}, "run_times": {"this_property": ["r²SCAN+rVV10 single point with electric field gradients, 2 runs (12 atoms, spin-polarised): 1.7 min (484 k-points) and 1.9 min (800 k-points) on 16 vCPUs (AMD EPYC).", "r²SCAN+rVV10 single point (12 atoms, 512 k-points, spin-polarised): 80 s on 16 vCPUs (AMD EPYC).", "Together these used 79 vCPU-minutes."]}}